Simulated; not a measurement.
{"formula": "ZrTaNi2", "space_group": "Amm2", "property": "orbital make-up of the electronic states", "method": {"name": "r²SCAN, with Löwdin's projections of the states", "program": "our DFT code", "known_error": "In our tests on 61 crystals, our DFT code and VASP agreed within 0.05 eV on a centre and 1 point on a share nine times in ten, but another choice of orbitals often changes a share by 10 to 60% of itself, and typically moves a centre by 0.1 eV, or by 0.3 for an early metal's d and 0.7 for a metal's p."}, "notes": ["Our DFT code projects the states on free atoms' orbitals, made orthogonal by Löwdin's method, and our own script averages over energy, so counts and shares are approximate.", "A shell's centre is the mean energy of the middle 80% of its filled states, over all its element's atoms, and its marks are the means around their 10% and 90% points. Its count includes its share of the bonds, so a formally empty shell has one too.", "Energies are from the Fermi level, and states are counted down to −12 eV, or −17 for Zr 4d and Ta 5d. A shell may have gaps between its marks, so its centre is a mean and needn't be a level. Weight in a distant band can pull a mark far out, and the centre too.", "Densities of states are of both spins, and are converged to about 5%, except beside narrow peaks and in dips. Those at the Fermi level are averaged over about 0.1 eV, so beside a steep edge they take in its tail.", "The rest of the states lies in shells that aren't named, such as most elements' outer s, or in no orbital, as between the atoms. Most metals' empty p shells aren't projected on, so their neighbours' counts and shares take in part of that weight.", "These states are calculated without spin–orbit coupling, which would split Ta 5d."], "structure": {"cell": {"a": 3.978, "b": 3.179, "c": 9.732}, "sites": [["Zr", "2a", 0, 0, 0], ["Ta", "2b", 0.5, 0, 0.2825], ["Ni", "2a", 0, 0, 0.7283], ["Ni", "2b", 0.5, 0, 0.5673]], "relaxed_in": "r²SCAN", "starting_structure": "a calculated one from the Alexandria database"}, "values": {"filled_shells": {"Zr 4d": {"electrons_per_atom": 3.2, "centre_eV": -2.61, "lower_mark_eV": -4.7, "upper_mark_eV": -0.5}, "Ta 5d": {"electrons_per_atom": 4.0, "centre_eV": -2.59, "lower_mark_eV": -4.7, "upper_mark_eV": -0.5}, "Ni 3d": {"electrons_per_atom": 8.7, "centre_eV": -2.74, "lower_mark_eV": -4.0, "upper_mark_eV": -1.6}}, "states_at_the_fermi_level_per_eV_per_atom": 0.82, "mean_states_per_eV_per_atom_in_ranges_from_the_fermi_level": {"−1.5 to 0 eV": 0.75, "−0.3 to 0 eV": 0.66, "0 to 0.3 eV": 1.19, "0 to 1.5 eV": 0.96}, "shares_at_the_fermi_level_percent": {"Ta 5d": 34, "Ni 3d": 31, "Zr 4d": 24, "the rest": 11}, "states_at_the_fermi_level_per_eV_per_atom_of_its_element": {"Zr 4d": 0.79, "Ta 5d": 1.12, "Ni 3d": 0.51}}, "ground_state": {"method": "r²SCAN", "program": "our DFT code", "energy_above_hull_meV_per_atom": 89, "magnetic_order": "none"}, "notes_on_the_results": {"notes": ["Within 1.5 eV of the Fermi level the density of states, per eV and atom and averaged over about 0.1 eV, is highest (1.28) at +0.15 eV. It stays above half of that from −0.33 to +1.48 eV. Within 1.5 eV of the Fermi level it is lowest (0.57) at −0.45 eV.", "The remaining notes are on the crystal's structure and ground state.", "The crystal's relaxation began in space group Pm with 4 atoms in the primitive cell, and ended within 0.03 Å of the higher symmetry of space group Amm2."]}, "run_times": {"this_property": ["Our DFT code, r²SCAN single point with density of states (4 atoms, 756 k-points, 5,236-point k-mesh for the density of states): 35 s on 16 vCPUs (AMD EPYC)."]}}